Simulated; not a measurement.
{"formula": "HfIr2Zn", "space_group": "P4/mmm", "property": "relaxed structure and formation energy", "method": {"name": "r²SCAN", "program": "our DFT code", "known_error": "On alloys and other crystals with few anions or none in our tests, it missed measured formation enthalpies by 0.05 eV per atom and volumes by 1.5% on average. Its competing phases and elements may have used any of our builds. Put on one zero, their energies agreed within 0.13 meV per atom in nine of ten, but about one magnetic run in fifty ended in another state."}, "notes": ["A learned potential took the relaxation's first steps, and DFT finished it. No distortion of lower symmetry was looked for, except any that an order of spins or orbitals brings, so the crystal may be unstable against one.", "The values with spin–orbit coupling rest on a further run, with no atom moved. All the others leave it out. In our tests on six compounds, our DFT code and VASP differed by 0.01 eV per atom on average in the coupling's effect on the formation energy.", "The hull is built from a list of measured and predicted phases of these elements, in the same method. Most of those were relaxed by a learned potential and then loosely by DFT, which in a few left the potential's cell as it was.", "In our tests the cohesive energies of 22 transition metals missed by 0.4 eV per atom on average, and a compound carries its elements' errors in proportion.", "The states at the Fermi level are averaged over about 0.1 eV.", "The formation energy is relative to hcp Hf, fcc Ir and hcp Zn."], "values": {"formation_energy_eV_per_atom": -0.786, "energy_above_hull_meV_per_atom": 17, "cohesive_energy_eV_per_atom": 6.31, "band_gap_eV": 0.0, "states_at_fermi_level_per_eV_per_atom": 0.2, "unenhanced_sommerfeld_coefficient_mJ_per_K2_per_mol_of_atoms": 0.46, "density_g_per_cm3": 17.04, "volume_Å3_per_atom": 15.31, "magnetic_order": "none", "formation_energy_with_spin_orbit_eV_per_atom": -0.774, "band_gap_with_spin_orbit_eV": 0.0, "states_at_fermi_level_with_spin_orbit_per_eV_per_atom": 0.19, "dimensions_of_bonding": 3, "is_polar": false, "nearest_neighbours_Å": {"Hf–Ir": 2.73, "Ir–Zn": 2.73}, "neighbours": {"Hf": "8 Ir at 2.73 Å, 4 Zn at 2.96 Å and 2 Hf at 3.50 Å", "Ir": "4 Hf at 2.73 Å, 4 Zn at 2.73 Å and 4 Ir at 2.96 Å [cuboctahedron]", "Zn": "8 Ir at 2.73 Å and 4 Hf at 2.96 Å [cuboctahedron]"}, "shortest_distances_of_other_pairs_Å": {"Zn–Zn": 3.5}, "lowest_mixture_of_other_formulas": [{"formula": "HfIrZn", "space_group": "Cmcm", "share_of_atoms": 0.443, "formation_energy_eV_per_atom": -0.824, "structure_is_from": "OQMD"}, {"formula": "HfIr3", "space_group": "Pm-3m", "share_of_atoms": 0.409, "formation_energy_eV_per_atom": -0.848, "structure_is_from": "the Materials Project"}, {"formula": "Ir4Zn9", "space_group": "I4/mmm", "share_of_atoms": 0.148, "formation_energy_eV_per_atom": -0.305, "structure_is_from": "our own calculations"}], "energy_above_that_mixture_meV_per_atom": -28}, "structure": {"cell": {"a": 4.184, "c": 3.499}, "sites": [["Hf", "1a", 0, 0, 0], ["Ir", "2e", 0, 0.5, 0.5], ["Zn", "1c", 0.5, 0.5, 0]], "relaxed_in": "r²SCAN", "before_relaxation": {"source": "a calculated one from the Open Quantum Materials Database", "space_group": "P4/mmm", "cell": {"a": 4.207, "c": 3.526}, "sites": [["Hf", "1a", 0, 0, 0], ["Ir", "2e", 0, 0.5, 0.5], ["Zn", "1c", 0.5, 0.5, 0]]}}, "notes_on_the_results": {"notes": ["The crystal lies 17 meV per atom above another structure of this formula, one from the Materials Project in space group Fm-3m. That structure has a formation energy of −0.802 eV per atom and 15.4 Å³ per atom, and is listed with 4 atoms in its primitive cell. On its own mesh of k-points, that structure's gap is zero in r²SCAN.", "No lower state came from starting with parallel spins.", "Its electrons could fill whole bands, but these overlap the next by at least 1.57 eV."]}, "run_times": {"relaxation_and_ground_state": ["The learned potential PET-MAD, first guess at the structure, which DFT may not use (4 atoms): 11 s on 4 vCPUs (AMD EPYC).", "Our DFT code, r²SCAN single point, 4 runs (4 atoms): from 7 s (490 k-points, spin-polarised, light settings) to 8 s (144 k-points, spin-polarised) on 4 vCPUs (Intel Xeon), summing to 29 s.", "Our DFT code, r²SCAN relaxation (4 atoms, 600 k-points, 4 steps): 8 s on 4 vCPUs (Intel Xeon).", "Our DFT code, r²SCAN relaxation (4 atoms, 3,328 k-points, 6 steps): 21 s on 16 vCPUs (Intel Xeon).", "Our DFT code, r²SCAN single point with band energies (4 atoms, 686 k-points, bands at 312 k-points): 15 s on 4 vCPUs (Intel Xeon).", "Our DFT code, r²SCAN single point with density of states (4 atoms, 2,662 k-points): 23 s on 4 vCPUs (Intel Xeon).", "Our DFT code, r²SCAN+SOC single point with density of states (4 atoms, 2,662 k-points): 20 s on 16 vCPUs (Intel Xeon).", "Together these used 17 vCPU-minutes."]}}